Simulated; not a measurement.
{"formula": "Ti4Al2CO", "space_group": "P-3m1", "property": "optical response and colour of a metal", "method": {"name": "r²SCAN", "program": "dft", "known_error": "In our tests on 21 metals, its reflectance near 633 nm missed the measured one by 4 percentage points in the median, but by 19 to 28 in copper, TiN and AuAl₂, and in an earlier test by 38 in VN."}, "notes": ["The spectrum is that of independent particles, without local fields or spin–orbit coupling. The free electrons' damping isn't calculated, but taken as 0.1 eV. The transitions between bands are smeared by 0.1 eV, and their lifetimes, which would smooth peaks and dips, are left out.", "A reflectance is a flat surface's at normal incidence, and the colour is that of its mirror reflection in daylight. They and ε are means over polarisations. The film is free-standing and has that mean ε, and the sunlight is AM1.5G. The sphere is far smaller than the wavelength, and a value for a range is a mean over photon energy.", "The lowest plasmon is taken as the first energy at which ε₁ rises through zero with an ε₂ under 2, or under 5 if that zero is sharp. The strongest peak of energy loss can lie far higher. Over 8 eV ε₁ often grazes zero, so the plasmon can be many eV wide, and another zero could have counted. Its energy hasn't been tested against measurement."], "values": {"unscreened_plasma_energy_of_free_electrons_eV": 2.81, "least_unscreened_plasma_energy_over_polarisations_eV": 1.42, "polarisation_of_plasmon_and_onset": "across c", "lowest_plasmon_eV": 16.11, "interband_onset_eV": null, "reflectance_percent": {"450 nm": 46, "550 nm": 52, "633 nm": 50, "650 nm": 51}, "permittivity_at_633_nm": {"ε1": 2.2, "ε2": 18}, "interband_ε2": {"0.5 eV": 54, "0.75 eV": 42, "1 eV": 34, "1.25 eV": 31, "1.5 eV": 24, "2 eV": 18, "3 eV": 12, "5 eV": 13}, "colour_CIELAB": {"L*": 76, "a*": -3, "b*": 6, "C*": 6}, "sunlight_absorbed_by_an_opaque_piece_percent": 46, "daylight_through_a_10_nm_film_percent": 25, "width_of_hyperbolic_range_eV": 0.0, "absorption_of_a_small_sphere_in_water_um2_per_um3": {"400 to 700 nm": 16, "700 to 1350 nm": 5.2}, "mean_interband_ε2_from_800_to_2500_nm": 36}, "structure": {"cell": {"a": 2.996, "c": 13.756}, "sites": [["Ti", "2d", "1/3", "2/3", 0.0845], ["Ti", "2d", "1/3", "2/3", 0.4096], ["Al", "2d", "1/3", "2/3", 0.7488], ["C", "1a", 0, 0, 0], ["O", "1b", 0, 0, 0.5]], "relaxed_in": "r²SCAN", "starting_structure": "a calculated one, made by putting other elements into a structure from the Materials Project or the Crystallography Open Database and relaxing it with the learned potential PET-OMat"}, "ground_state": {"method": "r²SCAN", "program": "dft", "energy_above_hull_meV_per_atom": 55, "magnetic_order": "none"}, "notes_on_the_results": {"notes": ["The free electrons' plasma energy is 2.81 eV (3.3 across c and 1.4 along c). The plasmon is given for light polarised across c, where the crystal conducts best. That polarisation's ε₁ first rises through zero at 0.73 eV, but with an ε₂ of 40 that is too damped to count as a plasmon. The lowest zero that is sharp, or has little loss, is the plasmon at 16.11 eV.", "Up to 8 eV, the mean ε₂ of the transitions between bands has a local peak of 15 at 4.3 eV. For light polarised across c, the ε₂ of the transitions between bands is already over 1 at 0.3 eV, the lowest energy that is looked at, so no onset is given. A clear window, in which it stays under 1 just above the plasmon, is looked for only where the plasmon lies under 5 eV.", "At 633 nm, by axis, ε is 3.4 + 18i across c and −0.21 + 18i along c. Depending on the polarisation, it reflects 49% across c and 52% along c, a contrast of 3 points.", "Between 0.5 and 5 eV, a small sphere of it in water absorbs with its most prominent peak at 3.67 eV, where its cross-section for each volume is 28 μm² per μm³ and ε is 2.2 + 9.4i for the polarisation that absorbs most. By 5 eV that cross-section has risen further, to 38. The sphere's plasmon needs ε₁ near −3.5 and a small ε₂.", "From 4.56 eV to 4.99 eV, ε₁ is negative for one polarisation and positive for another, and that is the widest of several such stretches. But to count as hyperbolic it has to be larger in size than ε₂ in both, and no such range is 0.05 eV wide. Within that stretch it comes nearest at 4.60 eV, where ε is −0.79 + 12i across c and 0.82 + 9.6i along c."]}, "run_times": {"this_property": ["r²SCAN single point with independent-particle optics (8 atoms, 900 k-points, 87 bands, k·p interpolation between the k-points): 66 s on 4 vCPUs (AMD EPYC)."]}}